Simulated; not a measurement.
{"material": "amorphous Lu₀.₆Ga₀.₄O₁.₀₉N₀.₂₇ on SiGe", "family": "amorphous insulators on silicon, germanium and other cubic channels", "design": {"channel": "SiGe", "host": "Lu", "guest": "Ga", "share": 0.4, "nitrogen": 0.2}, "what": "one periodic stack of amorphous Lu₀.₆Ga₀.₄O₁.₀₉N₀.₂₇ and SiGe(001), with two interfaces", "formula": "Ga22Lu33Ge44N19O70Si44", "method": "A stack is periodic, with two abrupt interfaces on SiGe(001), and has no native oxide, interlayer, hydrogen or fixed charge. The insulator has just enough extra anions to take the electrons of the faces' cut bonds. The channel is an unstrained, ordered cell of eight atoms, and not a random alloy. The insulator was melted and quenched between the faces by the learned potential PET-MAD, with every mass set to 25 u, under restraints that keep the channel whole, its back bonds free of anions, the anions apart and the film unpolarised. Then r²SCAN relaxed it for up to about eight steps at one k-point, with the channel's inner planes held, and lined up the two sides by the potentials at their atoms. The insulator's edges are medians over 6 cells of the glass alone, which PET-MAD quenched and r²SCAN relaxed. They are from PBE0 with 1/ε∞ of exact exchange, in one snapshot of PET-MAD's zero-point and 300 K vibrations. The channel's edges are HSE06's at r²SCAN's lattice, with the valence edge raised as spin–orbit coupling raises r²SCAN's. The code is our DFT code, but for the channel's lattice and spin–orbit shift and the glass's ε∞, which are VASP's.", "check_against_measurements": {"summary": "This method failed its check, against internal photoemission from one group on 12 channels and photoemission from seven groups on silicon. Between channels, a change in the insulator's conduction edge over the channel's valence edge was 0.68 eV off (root mean square), where 0.5 was allowed and predicting no change gives 0.70. A change of insulator was 0.69 eV off for electrons, against 0.64, and 0.87 for holes, against 0.92. Without silica, both were about twice as far off as predicting no change. Against internal photoemission, the conduction edges of insulators other than silica lay 0.5 eV too low on silicon, on average, and 0.5 eV too high on germanium. Barriers for holes were 0.7 eV too high on average, and Al₂O₃'s and HfO₂'s on silicon 0.9 to 2.3 eV too high. Nine of the alloy channels weren't compared, SiGe among them. The channel's gap, which the barrier for electrons subtracts, is unchecked, as are the density, the permittivity and the bonds.", "properties": {}}, "caveats": ["The potential feels no long-range field, and it sets where the ions near the interface end up, and so the interface's dipole. Melting eight pairs again in r²SCAN moved their mean barriers by up to 0.7 eV, and the standard errors leave that out.", "A stack has a gap if r²SCAN gives it over 0.3 eV at its one k-point. The others are averaged in, and the mean is unsound if they are the majority.", "By our own rule, a cell is partly crystallised if its cations' strongest Bragg peak is over half a perfect crystal's. Glassy ones have 0.15 to 0.4 of it, and some lie between.", "The hybrid's gaps of these glasses can miss those of real films by about 2 eV either way. Silica's is 9.9 eV against a measured 8.9 (Afanas'ev and Stesmans, 2000)."], "this_stack": {"electron_barrier_ev": 1.465, "hole_barrier_ev": 1.741, "r2scan_gap_at_one_k_point_ev": 0.024}, "mean_of_all_stacks": {"electron_barrier_ev": 1.302, "hole_barrier_ev": 1.909, "percent_with_a_gap": 50.0}, "partly_crystallised": false, "strongest_bragg_peak_of_the_cations": 0.203, "mean_atom_of_the_channel_faces": {"bonds_to_insulator_anions": 1.875, "bonds_to_insulator_cations": 0.125, "bonds_along_the_face": 0.0, "share_with_under_four_bonds": 0.062}, "largest_force_left_ev_angstrom": 1.124, "quench_ps": 14.1, "structure_from_learned_potential": {"lattice_angstrom": [[11.106, 0.0, 0.0], [0.0, 11.106, 0.0], [0.0, 0.0, 31.788]], "sites_fractional": [["Si", 0.0051, 0.9859, 0.4478], ["Ge", 0.2607, 0.2617, 0.4429], ["Si", 0.9494, 0.4774, 0.4433], ["Ge", 0.2735, 0.753, 0.4295], ["Si", 0.4822, 0.9634, 0.436], ["Ge", 0.758, 0.2493, 0.4345], ["Si", 0.4855, 0.4491, 0.4417], ["Ge", 0.7759, 0.7898, 0.4394], ["Si", 0.1173, 0.381, 0.3997], ["Ge", 0.3691, 0.1172, 0.3966], ["Si", 0.1188, 0.8743, 0.396], ["Ge", 0.3893, 0.6019, 0.392], ["Si", 0.6185, 0.3645, 0.3917], ["Ge", 0.8994, 0.1194, 0.3966], ["Si", 0.6264, 0.8753, 0.3912], ["Ge", 0.8717, 0.6265, 0.3952], ["Si", 0.0085, 0.2542, 0.3514], ["Ge", 0.2427, 0.9978, 0.3506], ["Si", 0.0014, 0.7463, 0.3512], ["Ge", 0.2409, 0.4972, 0.3506], ["Si", 0.4962, 0.2398, 0.3502], ["Ge", 0.754, 0.0061, 0.3509], ["Si", 0.5048, 0.7444, 0.3498], ["Ge", 0.7425, 0.501, 0.3505], ["Si", 0.1223, 0.125, 0.3057], ["Ge", 0.3778, 0.375, 0.3057], ["Si", 0.1223, 0.625, 0.3057], ["Ge", 0.3778, 0.875, 0.3057], ["Si", 0.6223, 0.125, 0.3057], ["Ge", 0.8778, 0.375, 0.3057], ["Si", 0.6223, 0.625, 0.3057], ["Ge", 0.8778, 0.875, 0.3057], ["Si", 0.0027, 0.0, 0.262], ["Ge", 0.2472, 0.25, 0.262], ["Si", 0.0027, 0.5, 0.262], ["Ge", 0.2472, 0.75, 0.262], ["Si", 0.5027, 0.0, 0.262], ["Ge", 0.7472, 0.25, 0.262], ["Si", 0.5027, 0.5, 0.262], ["Ge", 0.7472, 0.75, 0.262], ["Si", 0.1223, 0.375, 0.2184], ["Ge", 0.3778, 0.125, 0.2184], ["Si", 0.1223, 0.875, 0.2184], ["Ge", 0.3778, 0.625, 0.2184], ["Si", 0.6223, 0.375, 0.2184], ["Ge", 0.8778, 0.125, 0.2184], ["Si", 0.6223, 0.875, 0.2184], ["Ge", 0.8778, 0.625, 0.2184], ["Si", 0.0027, 0.25, 0.1747], ["Ge", 0.2472, 0.0, 0.1747], ["Si", 0.0027, 0.75, 0.1747], ["Ge", 0.2472, 0.5, 0.1747], ["Si", 0.5027, 0.25, 0.1747], ["Ge", 0.7472, 0.0, 0.1747], ["Si", 0.5027, 0.75, 0.1747], ["Ge", 0.7472, 0.5, 0.1747], ["Si", 0.1223, 0.125, 0.131], ["Ge", 0.3778, 0.375, 0.131], ["Si", 0.1223, 0.625, 0.131], ["Ge", 0.3778, 0.875, 0.131], ["Si", 0.6223, 0.125, 0.131], ["Ge", 0.8778, 0.375, 0.131], ["Si", 0.6223, 0.625, 0.131], ["Ge", 0.8778, 0.875, 0.131], ["Si", 0.9989, 0.0068, 0.0872], ["Ge", 0.2493, 0.2485, 0.0874], ["Si", 0.9967, 0.5069, 0.0858], ["Ge", 0.2441, 0.7532, 0.0872], ["Si", 0.501, 0.0087, 0.0867], ["Ge", 0.7415, 0.2563, 0.0838], ["Si", 0.5053, 0.5026, 0.0894], ["Ge", 0.7526, 0.7458, 0.0867], ["Si", 0.1227, 0.3797, 0.0472], ["Ge", 0.3847, 0.1365, 0.0402], ["Si", 0.1168, 0.8797, 0.0441], ["Ge", 0.3901, 0.6356, 0.0488], ["Si", 0.6111, 0.3876, 0.0398], ["Ge", 0.8899, 0.1458, 0.0419], ["Si", 0.6326, 0.8855, 0.0483], ["Ge", 0.8741, 0.6253, 0.036], ["Si", 0.0326, 0.2532, 0.9955], ["Ge", 0.2257, 0.0282, 0.0026], ["Si", 0.984, 0.7781, 0.9965], ["Ge", 0.2678, 0.495, 0.0109], ["Si", 0.4691, 0.2951, 0.9932], ["Ge", 0.7749, 0.9964, 0.0029], ["Si", 0.5199, 0.7596, 0.0064], ["Ge", 0.7104, 0.5282, 0.9886], ["O", 0.2114, 0.9672, 0.7777], ["O", 0.8343, 0.6228, 0.7455], ["N", 0.3527, 0.3868, 0.9771], ["Lu", 0.5809, 0.4839, 0.6645], ["Lu", 0.3043, 0.6388, 0.6063], ["O", 0.4826, 0.2756, 0.5659], ["Lu", 0.3822, 0.2413, 0.6292], ["O", 0.501, 0.3114, 0.6747], ["O", 0.6225, 0.0203, 0.5609], ["Lu", 0.4131, 0.6344, 0.8523], ["O", 0.5355, 0.0084, 0.4809], ["O", 0.858, 0.3659, 0.4515], ["O", 0.8081, 0.6366, 0.5693], ["O", 0.0528, 0.7151, 0.9568], ["O", 0.3293, 0.5007, 0.813], ["O", 0.4733, 0.9281, 0.8082], ["O", 0.5673, 0.3807, 0.7878], ["Ga", 0.6826, 0.2839, 0.8155], ["Ga", 0.9188, 0.7711, 0.737], ["Lu", 0.8399, 0.8006, 0.8357], ["Lu", 0.0499, 0.3663, 0.8932], ["Lu", 0.8052, 0.2514, 0.6689], ["O", 0.6506, 0.8661, 0.6306], ["O", 0.3713, 0.1749, 0.7959], ["O", 0.7761, 0.6033, 0.8302], ["O", 0.7548, 0.6479, 0.6571], ["Ga", 0.7135, 0.7973, 0.6809], ["N", 0.7008, 0.5047, 0.9278], ["Lu", 0.4588, 0.6847, 0.5], ["Ga", 0.3235, 0.4105, 0.9182], ["Lu", 0.823, 0.0176, 0.7576], ["Lu", 0.9013, 0.9858, 0.9136], ["O", 0.743, 0.4194, 0.6972], ["Lu", 0.7693, 0.0056, 0.6058], ["N", 0.128, 0.9848, 0.6717], ["Lu", 0.1999, 0.1213, 0.9129], ["Lu", 0.5346, 0.9993, 0.6709], ["O", 0.0389, 0.672, 0.8174], ["O", 0.5235, 0.748, 0.8912], ["Lu", 0.4971, 0.199, 0.5059], ["Lu", 0.1646, 0.7715, 0.7831], ["O", 0.2602, 0.75, 0.8379], ["O", 0.6576, 0.1435, 0.7807], ["Lu", 0.4288, 0.9536, 0.5613], ["Lu", 0.1093, 0.6958, 0.8794], ["Lu", 0.1255, 0.3964, 0.6069], ["O", 0.3918, 0.0207, 0.6255], ["Lu", 0.0595, 0.0023, 0.8285], ["O", 0.5207, 0.022, 0.8951], ["O", 0.2374, 0.6302, 0.7453], ["O", 0.2433, 0.2936, 0.8855], ["N", 0.0204, 0.7201, 0.6892], ["Ga", 0.3767, 0.5318, 0.7581], ["O", 0.8944, 0.889, 0.979], ["O", 0.3687, 0.5684, 0.5453], ["Ga", 0.1883, 0.1767, 0.5111], ["Lu", 0.9447, 0.518, 0.8034], ["O", 0.9844, 0.327, 0.9555], ["O", 0.3216, 0.4129, 0.6051], ["O", 0.8741, 0.0495, 0.5478], ["Lu", 0.0725, 0.9058, 0.5567], ["Lu", 0.2531, 0.3258, 0.8094], ["O", 0.3999, 0.8458, 0.4511], ["O", 0.9283, 0.1126, 0.8031], ["O", 0.5339, 0.6741, 0.8001], ["O", 0.5069, 0.7794, 0.5534], ["N", 0.8412, 0.8923, 0.7008], ["O", 0.9992, 0.4469, 0.7356], ["N", 0.6208, 0.6678, 0.9827], ["Ga", 0.5959, 0.3751, 0.907], ["Ga", 0.0895, 0.1269, 0.64], ["O", 0.6925, 0.1876, 0.4813], ["O", 0.7069, 0.8835, 0.793], ["O", 0.4109, 0.0942, 0.7105], ["O", 0.1124, 0.0696, 0.586], ["O", 0.3032, 0.7833, 0.6778], ["Ga", 0.3388, 0.0198, 0.8124], ["O", 0.4808, 0.6562, 0.6388], ["O", 0.9561, 0.4681, 0.6467], ["Ga", 0.5604, 0.8219, 0.774], ["N", 0.1251, 0.1421, 0.9806], ["O", 0.1439, 0.2348, 0.754], ["N", 0.0927, 0.2849, 0.5466], ["O", 0.3288, 0.3732, 0.7437], ["N", 0.7225, 0.7608, 0.493], ["Lu", 0.9425, 0.6505, 0.6145], ["O", 0.9251, 0.1722, 0.6226], ["Ga", 0.8814, 0.52, 0.6977], ["O", 0.4579, 0.4692, 0.8917], ["O", 0.182, 0.5074, 0.9134], ["Lu", 0.7297, 0.9959, 0.5036], ["Ga", 0.9819, 0.1688, 0.5632], ["Lu", 0.9593, 0.2687, 0.7701], ["Ga", 0.1788, 0.6709, 0.6923], ["Lu", 0.1694, 0.3895, 0.707], ["O", 0.9404, 0.8631, 0.6115], ["O", 0.5481, 0.5319, 0.4768], ["N", 0.6581, 0.2443, 0.8724], ["N", 0.2456, 0.8293, 0.5848], ["O", 0.9651, 0.5309, 0.8794], ["N", 0.5491, 0.2607, 0.9506], ["N", 0.4028, 0.3359, 0.4632], ["O", 0.8818, 0.1714, 0.7192], ["Lu", 0.6604, 0.5412, 0.7732], ["Lu", 0.6231, 0.0288, 0.8368], ["O", 0.7825, 0.9682, 0.8654], ["N", 0.504, 0.5705, 0.7225], ["N", 0.9674, 0.8728, 0.7815], ["O", 0.0266, 0.1159, 0.8886], ["O", 0.114, 0.5785, 0.5854], ["Lu", 0.2246, 0.0871, 0.7236], ["Ga", 0.4547, 0.4386, 0.5684], ["O", 0.2536, 0.0106, 0.8619], ["O", 0.2674, 0.9794, 0.9513], ["O", 0.5888, 0.4959, 0.5954], ["N", 0.9662, 0.5574, 0.4868], ["O", 0.4547, 0.8481, 0.9748], ["Ga", 0.2021, 0.6289, 0.9582], ["Ga", 0.2516, 0.9104, 0.6361], ["Lu", 0.6343, 0.6878, 0.5935], ["O", 0.0051, 0.8621, 0.8743], ["O", 0.0632, 0.366, 0.8237], ["Ga", 0.9888, 0.883, 0.6679], ["O", 0.7418, 0.0532, 0.9511], ["O", 0.0041, 0.7471, 0.5328], ["O", 0.8087, 0.3776, 0.7955], ["O", 0.2156, 0.5353, 0.6629], ["Ga", 0.8097, 0.5696, 0.8879], ["O", 0.7903, 0.7327, 0.9032], ["Ga", 0.459, 0.7133, 0.6931], ["Lu", 0.3922, 0.8809, 0.9132], ["Lu", 0.1258, 0.6079, 0.5191], ["O", 0.3352, 0.0979, 0.5266], ["Ga", 0.639, 0.6924, 0.9246], ["O", 0.6817, 0.1126, 0.6546], ["Ga", 0.6161, 0.1348, 0.9205], ["Lu", 0.4871, 0.2505, 0.7441], ["N", 0.8695, 0.9234, 0.4556], ["N", 0.5652, 0.8359, 0.7136], ["Ga", 0.8564, 0.6699, 0.5144], ["N", 0.189, 0.2518, 0.6581], ["O", 0.2757, 0.721, 0.9183], ["O", 0.0826, 0.0263, 0.4903], ["O", 0.2584, 0.6903, 0.4807]]}, "structure_after_r2scan": {"lattice_angstrom": [[11.106, 0.0, 0.0], [0.0, 11.106, 0.0], [0.0, 0.0, 31.788]], "sites_fractional": [["Si", 0.0251, 0.9594, 0.4527], ["Ge", 0.2674, 0.2624, 0.4471], ["Si", 0.957, 0.4743, 0.4435], ["Ge", 0.2742, 0.7533, 0.4271], ["Si", 0.4784, 0.9642, 0.4336], ["Ge", 0.7543, 0.2526, 0.4368], ["Si", 0.4895, 0.4497, 0.4432], ["Ge", 0.7726, 0.7919, 0.4324], ["Si", 0.1237, 0.3786, 0.4021], ["Ge", 0.3694, 0.1216, 0.3966], ["Si", 0.1244, 0.8749, 0.3934], ["Ge", 0.3881, 0.5979, 0.3921], ["Si", 0.6206, 0.3675, 0.3922], ["Ge", 0.8643, 0.0956, 0.3997], ["Si", 0.6168, 0.871, 0.3885], ["Ge", 0.8782, 0.6245, 0.3949], ["Si", 0.0174, 0.253, 0.353], ["Ge", 0.2475, 0.0028, 0.3494], ["Si", 0.0005, 0.747, 0.3503], ["Ge", 0.2388, 0.4937, 0.3504], ["Si", 0.4974, 0.2423, 0.3504], ["Ge", 0.7415, 0.9972, 0.3472], ["Si", 0.4992, 0.7385, 0.3487], ["Ge", 0.7443, 0.5014, 0.3504], ["Si", 0.1223, 0.125, 0.3057], ["Ge", 0.3778, 0.375, 0.3057], ["Si", 0.1223, 0.625, 0.3057], ["Ge", 0.3778, 0.875, 0.3057], ["Si", 0.6223, 0.125, 0.3057], ["Ge", 0.8778, 0.375, 0.3057], ["Si", 0.6223, 0.625, 0.3057], ["Ge", 0.8778, 0.875, 0.3057], ["Si", 0.0027, 0.0, 0.262], ["Ge", 0.2472, 0.25, 0.262], ["Si", 0.0027, 0.5, 0.262], ["Ge", 0.2472, 0.75, 0.262], ["Si", 0.5027, 0.0, 0.262], ["Ge", 0.7472, 0.25, 0.262], ["Si", 0.5027, 0.5, 0.262], ["Ge", 0.7472, 0.75, 0.262], ["Si", 0.1223, 0.375, 0.2184], ["Ge", 0.3778, 0.125, 0.2184], ["Si", 0.1223, 0.875, 0.2184], ["Ge", 0.3778, 0.625, 0.2184], ["Si", 0.6223, 0.375, 0.2184], ["Ge", 0.8778, 0.125, 0.2184], ["Si", 0.6223, 0.875, 0.2184], ["Ge", 0.8778, 0.625, 0.2184], ["Si", 0.0027, 0.25, 0.1747], ["Ge", 0.2472, 0.0, 0.1747], ["Si", 0.0027, 0.75, 0.1747], ["Ge", 0.2472, 0.5, 0.1747], ["Si", 0.5027, 0.25, 0.1747], ["Ge", 0.7472, 0.0, 0.1747], ["Si", 0.5027, 0.75, 0.1747], ["Ge", 0.7472, 0.5, 0.1747], ["Si", 0.1223, 0.125, 0.131], ["Ge", 0.3778, 0.375, 0.131], ["Si", 0.1223, 0.625, 0.131], ["Ge", 0.3778, 0.875, 0.131], ["Si", 0.6223, 0.125, 0.131], ["Ge", 0.8778, 0.375, 0.131], ["Si", 0.6223, 0.625, 0.131], ["Ge", 0.8778, 0.875, 0.131], ["Si", 0.9985, 0.0062, 0.0869], ["Ge", 0.2491, 0.2476, 0.0874], ["Si", 0.9968, 0.5051, 0.0861], ["Ge", 0.2438, 0.7525, 0.0877], ["Si", 0.5012, 0.0079, 0.0873], ["Ge", 0.7411, 0.2553, 0.084], ["Si", 0.5045, 0.5029, 0.0893], ["Ge", 0.7522, 0.7445, 0.0868], ["Si", 0.1206, 0.3765, 0.0473], ["Ge", 0.3842, 0.1332, 0.0401], ["Si", 0.1161, 0.8765, 0.0442], ["Ge", 0.3873, 0.6338, 0.0484], ["Si", 0.6082, 0.3829, 0.0398], ["Ge", 0.8855, 0.141, 0.0409], ["Si", 0.6283, 0.8813, 0.0488], ["Ge", 0.8725, 0.6203, 0.0362], ["Si", 0.0304, 0.2495, 0.9962], ["Ge", 0.2242, 0.0245, 0.003], ["Si", 0.9823, 0.7726, 0.9979], ["Ge", 0.2654, 0.4915, 0.0105], ["Si", 0.4665, 0.2906, 0.9931], ["Ge", 0.7684, 0.9894, 0.003], ["Si", 0.5169, 0.7573, 0.0061], ["Ge", 0.7055, 0.525, 0.9892], ["O", 0.2036, 0.9593, 0.7773], ["O", 0.8253, 0.6123, 0.7445], ["N", 0.3501, 0.3818, 0.9771], ["Lu", 0.5755, 0.4784, 0.6631], ["Lu", 0.291, 0.6308, 0.6088], ["O", 0.4684, 0.272, 0.5681], ["Lu", 0.3722, 0.2374, 0.6307], ["O", 0.496, 0.3056, 0.674], ["O", 0.6157, 0.0308, 0.5559], ["Lu", 0.405, 0.6262, 0.8523], ["O", 0.546, 0.015, 0.4743], ["O", 0.8776, 0.3519, 0.4452], ["O", 0.8079, 0.6522, 0.5658], ["O", 0.0489, 0.713, 0.957], ["O", 0.3202, 0.4925, 0.8125], ["O", 0.4649, 0.9208, 0.8059], ["O", 0.5585, 0.3747, 0.7874], ["Ga", 0.6734, 0.277, 0.8151], ["Ga", 0.9083, 0.7614, 0.7355], ["Lu", 0.8291, 0.7896, 0.8325], ["Lu", 0.0447, 0.3659, 0.8946], ["Lu", 0.8016, 0.2453, 0.6685], ["O", 0.639, 0.8663, 0.6272], ["O", 0.3637, 0.1665, 0.7962], ["O", 0.7673, 0.5949, 0.8305], ["O", 0.7362, 0.6442, 0.6525], ["Ga", 0.7003, 0.7929, 0.6784], ["N", 0.6934, 0.5012, 0.9282], ["Lu", 0.4365, 0.6781, 0.4999], ["Ga", 0.3184, 0.4008, 0.9182], ["Lu", 0.8168, 0.0072, 0.7567], ["Lu", 0.8858, 0.9546, 0.9131], ["O", 0.7338, 0.4118, 0.6971], ["Lu", 0.7605, 0.004, 0.6039], ["N", 0.1202, 0.977, 0.671], ["Lu", 0.1857, 0.1116, 0.9134], ["Lu", 0.5297, 0.9989, 0.6722], ["O", 0.039, 0.6562, 0.8159], ["O", 0.5182, 0.7408, 0.8896], ["Lu", 0.5061, 0.1894, 0.5109], ["Lu", 0.1588, 0.7618, 0.7828], ["O", 0.2561, 0.7447, 0.8375], ["O", 0.6492, 0.1374, 0.7793], ["Lu", 0.4218, 0.9433, 0.564], ["Lu", 0.1039, 0.6851, 0.8786], ["Lu", 0.1138, 0.3941, 0.6082], ["O", 0.3855, 0.0155, 0.6268], ["Lu", 0.0498, 0.9888, 0.8294], ["O", 0.5137, 0.016, 0.8932], ["O", 0.2325, 0.6231, 0.7442], ["O", 0.2339, 0.2846, 0.8857], ["N", 0.007, 0.7104, 0.687], ["Ga", 0.3723, 0.5244, 0.758], ["O", 0.8878, 0.88, 0.9814], ["O", 0.3478, 0.5646, 0.5443], ["Ga", 0.1972, 0.1751, 0.5157], ["Lu", 0.9365, 0.5074, 0.805], ["O", 0.9805, 0.3209, 0.9559], ["O", 0.3108, 0.4128, 0.6056], ["O", 0.8734, 0.042, 0.5459], ["Lu", 0.0693, 0.8926, 0.5619], ["Lu", 0.2451, 0.3166, 0.8108], ["O", 0.3942, 0.8499, 0.4505], ["O", 0.9212, 0.0999, 0.8029], ["O", 0.5221, 0.6648, 0.7981], ["O", 0.5099, 0.7778, 0.5476], ["N", 0.8296, 0.8846, 0.6988], ["O", 0.9943, 0.4366, 0.7373], ["N", 0.6187, 0.6651, 0.9832], ["Ga", 0.5913, 0.3685, 0.9072], ["Ga", 0.0837, 0.1198, 0.6393], ["O", 0.6984, 0.1978, 0.4852], ["O", 0.6968, 0.8733, 0.7897], ["O", 0.4009, 0.0907, 0.7098], ["O", 0.1107, 0.0653, 0.5844], ["O", 0.2902, 0.7687, 0.6751], ["Ga", 0.3306, 0.0111, 0.8126], ["O", 0.4714, 0.6517, 0.6364], ["O", 0.9403, 0.4542, 0.6474], ["Ga", 0.5496, 0.8128, 0.7718], ["N", 0.1264, 0.1415, 0.9821], ["O", 0.1379, 0.2279, 0.7551], ["N", 0.0927, 0.2816, 0.5471], ["O", 0.3242, 0.3653, 0.7439], ["N", 0.756, 0.7916, 0.4885], ["Lu", 0.9231, 0.6386, 0.619], ["O", 0.919, 0.1638, 0.6207], ["Ga", 0.8769, 0.502, 0.7011], ["O", 0.4516, 0.4596, 0.8911], ["O", 0.1779, 0.5009, 0.913], ["Lu", 0.731, 0.998, 0.5017], ["Ga", 0.9807, 0.1624, 0.5622], ["Lu", 0.952, 0.2569, 0.7716], ["Ga", 0.1645, 0.6609, 0.6928], ["Lu", 0.1637, 0.3802, 0.7086], ["O", 0.9348, 0.8527, 0.6105], ["O", 0.5481, 0.5408, 0.4768], ["N", 0.65, 0.2377, 0.8718], ["N", 0.2472, 0.8242, 0.585], ["O", 0.9573, 0.5275, 0.8798], ["N", 0.5451, 0.2531, 0.9505], ["N", 0.412, 0.3349, 0.4659], ["O", 0.8788, 0.163, 0.7182], ["Lu", 0.6524, 0.5334, 0.7723], ["Lu", 0.6148, 0.0199, 0.8352], ["O", 0.773, 0.9555, 0.8624], ["N", 0.4962, 0.562, 0.7202], ["N", 0.959, 0.8603, 0.7799], ["O", 0.0132, 0.0866, 0.8908], ["O", 0.0941, 0.5807, 0.5855], ["Lu", 0.2159, 0.0797, 0.7244], ["Ga", 0.4402, 0.4355, 0.5681], ["O", 0.2447, 0.0034, 0.8616], ["O", 0.265, 0.9754, 0.9516], ["O", 0.579, 0.4935, 0.5916], ["N", 0.9601, 0.5483, 0.4886], ["O", 0.4553, 0.8421, 0.9726], ["Ga", 0.1983, 0.6244, 0.958], ["Ga", 0.2478, 0.9026, 0.6377], ["Lu", 0.6272, 0.6832, 0.5912], ["O", 0.9943, 0.8431, 0.8714], ["O", 0.0531, 0.3546, 0.8251], ["Ga", 0.9793, 0.8763, 0.6675], ["O", 0.7314, 0.037, 0.9505], ["O", 0.0175, 0.7637, 0.5176], ["O", 0.7996, 0.3684, 0.7938], ["O", 0.1989, 0.5261, 0.6624], ["Ga", 0.8022, 0.5684, 0.8889], ["O", 0.7838, 0.732, 0.9037], ["Ga", 0.4487, 0.7045, 0.6917], ["Lu", 0.3857, 0.875, 0.9121], ["Lu", 0.124, 0.6041, 0.5191], ["O", 0.3406, 0.0864, 0.5268], ["Ga", 0.6309, 0.6897, 0.9252], ["O", 0.6776, 0.1085, 0.6526], ["Ga", 0.6099, 0.1271, 0.9195], ["Lu", 0.4802, 0.2435, 0.7444], ["N", 0.875, 0.9616, 0.4413], ["N", 0.5531, 0.8292, 0.7112], ["Ga", 0.867, 0.6795, 0.5122], ["N", 0.1787, 0.2478, 0.6576], ["O", 0.2708, 0.7142, 0.9174], ["O", 0.0904, 0.0214, 0.4915], ["O", 0.2479, 0.688, 0.4771]]}, "definitions": "The barrier for holes is the channel's valence edge less the insulator's, and that for electrons is the insulator's conduction edge less the channel's. By our own rule, the glass's valence edge passes over one filled level for every 20 anions, which in oxides usually puts it 0.2 to 0.7 eV under the highest, and with nitrogen can put it further. Its conduction edge passes over up to as many empty levels that are spread over fewer than ten atoms.", "run_times": ["r²SCAN and HSE06 on the channel's crystal in our DFT code (8 atoms): 40 s on 16 vCPUs (AMD EPYC).", "melt, quench and vibrations of the glass with PET-MAD, 6 runs (111 atoms): 1,214 to 3,063 s each on 4 vCPUs (AMD EPYC, Intel Xeon).", "r²SCAN relaxation of the glass in our DFT code, 6 runs (111 atoms): 275 to 1,348 s each on 16 vCPUs (AMD EPYC, Intel Xeon).", "levels of the glass in our DFT code, once with HSE06 and twice with dielectric-dependent PBE0, 6 runs (111 atoms): 547 to 799 s each on 16 vCPUs (AMD EPYC).", "melt and quench of the insulator on the channel with PET-MAD, 10 runs (232 atoms): 515 to 1,871 s each on 16 vCPUs (AMD EPYC, Intel Xeon).", "r²SCAN relaxation of the stack in our DFT code, 10 runs (232 atoms): 303 to 529 s each on 16 vCPUs (AMD EPYC)."]}